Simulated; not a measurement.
{"formula": "As2Te3", "space_group": "C2/m", "property": "relaxed structure and ground state", "method": {"name": "BLYP", "program": "dft", "in_general": "The crystal is relaxed with density functional theory in a plane-wave PAW code, using BLYP, a GGA functional, with spin. DFT starts from a learned potential's guess (PET-MAD or PET-OMat) where that lies near the starting structure, and from the starting structure too where the guess goes far. A few collinear magnetic orders are tried wherever a moment survives, and the relaxation keeps the starting symmetry unless such an order lowers it. All this is at 0 K, for perfectly ordered crystals, without zero-point energy, spin–orbit coupling, a Hubbard U or long-range dispersion forces.", "caveats": ["Spin–orbit coupling, which is left out, may narrow or close this gap. In our tests on 257 tellurides, pooled over methods from PBE and r²SCAN to hybrids and G₀W₀, it took 0.2 eV off the gap in the median, and up to 0.6."]}, "caution": "Some of these results are doubtful; see the notes after them.", "structure": {"cell": {"a": 28.891, "b": 4.157, "c": 10.965, "beta": 95.03}, "sites": [["As", "4i", 0.1851, 0, 0.42], ["As", "4i", 0.2711, 0, 0.8636], ["Te", "4i", 0.1879, 0, 0.975], ["Te", "4i", 0.2668, 0, 0.3228], ["Te", "4i", 0.3602, 0, 0.7096]], "relaxed_in": "BLYP", "starting_structure": "a measured one from the Crystallography Open Database", "before_relaxation": {"space_group": "C2/m", "cell": {"a": 14.337, "b": 4.015, "c": 9.887, "beta": 95.06}, "sites": [["As", "4i", 0.1129, 0, 0.4404], ["As", "4i", 0.299, 0, 0.8592], ["Te", "4i", 0.1253, 0, 0.9637], ["Te", "4i", 0.278, 0, 0.3406], ["Te", "4i", 0.4711, 0, 0.7116]]}}, "values": {"volume_Å3_per_atom": 65.59, "density_g_per_cm3": 2.7, "formation_energy_eV_per_atom": 0.025, "band_gap_eV": 0.45, "least_direct_gap_eV": 0.47, "magnetic_order": "none"}, "measured": ["The calculation began from the structure of COD 9017478 (Morin et al., Inorganic Chemistry 54, 9936, 2015)."], "notes_on_the_results": {"notes": ["Relaxed As₂Te₃: space group C2/m, 10 atoms in the primitive cell, 65.59 Å³ per atom, 2.70 g/cm³", "Neighbours: As1 has 3 Te (1 at 2.67 and 2 at 2.78 Å). As2 has 6 Te at 2.79 to 3.20 Å. Te1 has 3 As (1 at 2.79 and 2 at 2.91 Å). Te2 has 3 As (1 at 2.67 and 2 at 3.05 Å). Te3 has 3 As (2 at 2.78 and 1 at 3.20 Å, the nearest two 97° apart).", "The strongest bonds, judged by their lengths, form chains, and the shortest contact between those is As–Te at 3.68 Å.", "DFT ends in this structure from a learned potential's guess. From the starting structure it ends in a similar one, which isn't clearly lower.", "Formation energy: 0.025 eV per atom, from grey As (space group R-3m) and trigonal Te (space group P3_121).", "Magnetism: no moments survive from a start with parallel spins.", "Band gap (BLYP): 0.45 eV, indirect, from a point near k = (0.33, 0.17, 0) to the zone-boundary point k = (1, 0, −0.5). The least direct gap is 0.47 eV, at the zone-boundary point k = (1, 0, −0.5). Spin–orbit coupling, which is left out, may narrow or close this gap. In our tests on 257 tellurides, pooled over methods from PBE and r²SCAN to hybrids and G₀W₀, it took 0.2 eV off the gap in the median, and up to 0.6. Here k is in the reciprocal axes of the conventional cell."], "on_the_method": {"caveats": ["Its layers, chains or molecules are all but unbound in this functional, so its volume probably depends on where the relaxation stopped."]}}, "run_times": {"this_calculation": ["BLYP single point, 2 runs (10 atoms, spin-polarised): 36 s (36 k-points) and 41 s (40 k-points) on 4 vCPUs (Intel Xeon).", "BLYP relaxation, unconverged (10 atoms, 81 k-points, 30 steps): 54 s on 16 vCPUs (AMD EPYC).", "BLYP relaxation, 5 runs (10 atoms): from 7 s (40 k-points, 2 steps) to 75 s (40 k-points, 23 steps) on 16 vCPUs, summing to 2.2 min.", "BLYP relaxation, 2 runs (10 atoms): 6 s (20 k-points, 2 steps) and 39 s (40 k-points, 19 steps) on 4 vCPUs (AMD EPYC).", "BLYP single point with band energies, 2 runs (10 atoms, 40 k-points): 14 s (bands at 100 k-points) and 28 s (bands at 48 k-points) on 16 vCPUs.", "BLYP single point with band energies (10 atoms, 40 k-points, bands at 22 k-points): 11 s on 4 vCPUs (AMD EPYC).", "Together these used 70 vCPU-minutes."]}}